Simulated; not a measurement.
{"formula": "C18H18Cl2N2O2", "space_group": "P-1", "property": "orbital make-up of the electronic states", "method": {"name": "r²SCAN+rVV10, with Löwdin's projections of the states", "program": "our DFT code", "known_error": "In our tests on 61 crystals, our DFT code and VASP agreed within 0.05 eV on a centre and 1 point on a share nine times in ten, but another choice of orbitals often changes a share by 10 to 60% of itself, and typically moves a centre by 0.1 eV, or by 0.3 for an early metal's d and 0.7 for a metal's p."}, "notes": ["Our DFT code projects the states on free atoms' orbitals, made orthogonal by Löwdin's method, and our own script averages over energy, so counts and shares are approximate.", "A shell's centre is the mean energy of the middle 80% of its filled states, over all its element's atoms, and its marks are the means around their 10% and 90% points. Its count includes its share of the bonds, so a formally empty shell has one too.", "Energies are from the valence-band top, and states are counted down to −12 eV. A shell may have gaps between its marks, so its centre is a mean and needn't be a level. Weight in a distant band can pull a mark far out, and the centre too.", "The shares of the highest filled and the lowest empty state are means over any states that are degenerate with them. Those within 0.3 eV can differ, since a flatter band nearby can outweigh that state.", "The rest of the states lies in shells that aren't named, such as most elements' outer s, or in no orbital, as between the atoms.", "The remaining notes are on the crystal's structure and ground state.", "In a crystal of molecules, the gap in r²SCAN+rVV10 was typically 35 to 45% narrower than by G₀W₀ in our tests."], "caution": "Some of these results are doubtful; see the notes after them.", "values": {"filled_shells": {"C 2p": {"electrons_per_atom": 2.8, "centre_eV": -5.59, "lower_mark_eV": -10.3, "upper_mark_eV": -1.5}, "H 1s": {"electrons_per_atom": 0.6, "centre_eV": -7.06, "lower_mark_eV": -10.7, "upper_mark_eV": -4.2}, "O 2p": {"electrons_per_atom": 4.7, "centre_eV": -5.48, "lower_mark_eV": -9.9, "upper_mark_eV": -1.9}, "N 2p": {"electrons_per_atom": 4.0, "centre_eV": -6.27, "lower_mark_eV": -9.6, "upper_mark_eV": -1.7}, "Cl 3p": {"electrons_per_atom": 5.1, "centre_eV": -4.08, "lower_mark_eV": -7.4, "upper_mark_eV": -2.5}}, "shares_within_0.3_eV_of_the_valence_band_top_percent": {"C 2p": 61, "N 2p": 31, "O 2p": 3, "H 1s": 2, "the rest": 3}, "shares_within_0.3_eV_of_the_conduction_band_bottom_percent": {"C 2p": 89, "H 1s": 2, "the rest": 8}, "shares_of_the_highest_filled_state_percent": {"C 2p": 62, "N 2p": 31, "O 2p": 3, "H 1s": 2, "the rest": 3}, "shares_of_the_lowest_empty_state_percent": {"C 2p": 91, "H 1s": 1, "the rest": 8}}, "structure": {"cell": {"a": 4.207, "b": 8.692, "c": 11.758, "alpha": 70.17, "beta": 88.07, "gamma": 83.08}, "sites": [["C", "2i", 0.0214, 0.0171, 0.2266], ["C", "2i", 0.0418, 0.2223, 0.031], ["C", "2i", 0.1454, 0.0666, 0.1107], ["C", "2i", 0.1817, 0.6717, 0.9343], ["C", "2i", 0.2044, 0.8781, 0.7368], ["C", "2i", 0.3047, 0.7214, 0.8181], ["C", "2i", 0.3422, 0.3906, 0.4633], ["C", "2i", 0.3931, 0.5449, 0.3817], ["C", "2i", 0.4512, 0.3471, 0.5821], ["H", "2i", 0.0358, 0.332, 0.358], ["H", "2i", 0.098, 0.8956, 0.2898], ["H", "2i", 0.1062, 0.1886, 0.4927], ["H", "2i", 0.2577, 0.5505, 0.9976], ["H", "2i", 0.3211, -0.0155, 0.0833], ["H", "2i", 0.3059, 0.582, 0.2893], ["H", "2i", 0.412, 0.2277, 0.6465], ["H", "2i", 0.4978, 0.854, 0.6109], ["H", "2i", 0.4816, 0.6389, 0.7912], ["O", "2i", 0.3157, 0.9331, 0.6226], ["N", "2i", 0.2014, 0.2772, 0.4246], ["Cl", "2i", 0.197, 0.2884, 0.8852]], "relaxed_in": "r²SCAN+rVV10", "starting_structure": "a measured one from the Crystallography Open Database"}, "ground_state": {"method": "r²SCAN+rVV10", "program": "our DFT code", "energy_above_hull_meV_per_atom": 232, "magnetic_order": "none"}, "notes_on_the_results": {"notes": ["What a shell has below the lowest energy that is counted, as in the 2s bands of N, O and F, is left out, so its count can be short. That limit may run through a band here, so the marks and centres of C 2p and H 1s may depend on it.", "The remaining notes are on the crystal's structure and ground state.", "Its volume ends 9% smaller and its cell's a ends 6% shorter than in the measured structure from which it began. The calculation leaves out thermal and zero-point expansion."]}, "run_times": {"this_property": ["Our DFT code, r²SCAN+rVV10 single point with density of states (42 atoms, 54 k-points, 455-point k-mesh for the density of states): 69 s on 16 vCPUs (AMD EPYC)."]}}